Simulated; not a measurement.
{"formula": "MnTiSb2O8", "space_group": "Cmmm", "property": "surface energy and band edges", "of": {"face": "(1 3 0)", "terminations": ["2 O, with 2 Sb at 1.22 Å beneath it as cut", "2 O, with 2 O at 0.28 Å, MnTi at 0.43 Å and 2 O at 0.86 Å beneath it as cut"]}, "method": {"name": "r²SCAN+U (U = 1.7 eV on Mn and 1.4 eV on Ti) on a slab, with HSE06 for the band edges that are marked so", "program": "dft"}, "notes": ["The cut isn't flat, but goes round some atoms.", "The cut breaks 4.7 Mn–O (2.13 Å), 4.7 Ti–O (2.06 Å) and 3.1 Sb–O (1.96 Å) bonds per nm², for the two new faces together.", "The slab's two sides differ, so its energy and stress are their means, and any pair of numbers is in the order of the terminations.", "With a U, the d or f electrons at a face may have several states, and no other was sought.", "The slab is bare and stoichiometric. A learned potential (PET-OMat) chose its cut and starting positions, from which r²SCAN+U relaxed it, with its middle held.", "The values leave out spin–orbit coupling.", "The remaining notes are on the crystal's structure and ground state.", "In our tests on oxides of divalent Mn or Ni, the gap in r²SCAN with a U was mostly too narrow, by up to 1.8 eV.", "r²SCAN+U can choose the wrong magnetic order, or give one to a crystal that really has none."], "caution": "Some of these results are doubtful; see the notes after them.", "values": {"mean_surface_energy_J_per_m2": null, "ionisation_energy_eV": null, "electron_affinity_eV": null}, "structure": {"cell": {"a": 6.527, "b": 6.781, "c": 6.213}, "sites": [["Mn", "2a", 0, 0, 0], ["Ti", "2d", 0, 0, 0.5], ["Sb", "4l", 0, 0.5, 0.2507], ["O", "4i", 0, 0.3141, 0], ["O", "4j", 0, 0.3044, 0.5], ["O", "8o", 0.2008, 0, 0.2716]], "relaxed_in": "r²SCAN+U (U = 1.7 eV on Mn and 1.4 eV on Ti)", "starting_structure": "a calculated one from the Alexandria database", "slab": {"atoms": 192, "thickness_A": 17.1, "surface_cell": {"a": 10.36, "b": 12.43, "gamma": 90.0}}}, "ground_state": {"method": "r²SCAN+U", "program": "dft", "energy_above_hull_meV_per_atom": 23, "magnetic_order": "antiferromagnetic"}, "notes_on_the_results": {"notes": ["The slab, or the cell that it's set against, may not have kept the crystal's state of spins and orbitals, since the slab has under a quarter of that cell's gap. So its figures are unreliable, and none is given as a value."], "on_the_method": {"known_error": "None applies, since it gives no value."}}, "run_times": {"this_property": ["The learned potential PET-OMat, first guess at the structure, which DFT may not use (24 atoms): 9 s on 4 vCPUs (AMD EPYC).", "The learned potential PET-OMat, screening and relaxations of candidate slabs, 5 runs: from 7 s (at most 96 atoms) to 6.2 min (at most 200 atoms, 5 faces) on 16 vCPUs, summing to 14 min.", "r²SCAN+U relaxation in a fixed cell, 8 runs (spin-polarised, cell with vacuum): from 2.0 min (72 atoms, 9 k-points, 5 steps) to 18 min (192 atoms, 6 k-points, 8 steps) on 16 vCPUs, summing to 79 min.", "r²SCAN+U single point, 16 runs (spin-polarised): from 30 s (72 atoms, 4 k-points, cell with vacuum) to 14 min (192 atoms, 9 k-points, cell with vacuum) on 16 vCPUs (Intel Xeon), summing to 79 min.", "r²SCAN+U single point with band energies, 5 runs (spin-polarised): from 22 s (24 atoms, 90 k-points, bands at 1 k-point) to 25 min (192 atoms, 9 k-points, bands at 14 k-points, cell with vacuum) on 16 vCPUs (Intel Xeon), summing to 62 min.", "r²SCAN+U single point with band energies (24 atoms, 30 k-points, bands at 1 k-point, spin-polarised): 28 s on 4 vCPUs (Intel Xeon).", "HSE06 single point with band energies (24 atoms, 30 k-points, bands at 3 k-points, spin-polarised): 89 s on 16 vCPUs (Intel Xeon).", "HSE06 single point, 4 runs (4 k-points, spin-polarised, cell with vacuum): from 9.8 min (72 atoms) to 37 min (120 atoms) on 16 vCPUs (Intel Xeon), summing to 82 min.", "Together these used 85 vCPU-hours.", "These runs were for 4 cuts of its faces together."]}}